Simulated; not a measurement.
{"formula": "Ca3Pd2Sn4", "space_group": "C2/m", "property": "electric field gradients and quadrupole couplings", "method": {"name": "r²SCAN", "program": "our DFT code", "known_error": "In our tests on 74 crystals, 83 quadrupole couplings of various elements lay typically 10% from the measured ones, and within 25% four times in five, though small ones can be far off."}, "notes": ["The gradients are for atoms at rest. Vzz is the tensor's principal value of largest size. A coupling is the size of eQVzz/h, for the isotope's tabulated quadrupole moment Q (Stone, IAEA, INDC(NDS)-0833, 2021). A site's number counts its element's sites in the structure's order.", "Spin–orbit coupling is left out, which can move the gradients at and beside Sn. In our tests it moved some heavy elements' by next to nothing, and Bi's in Bi₂Se₃ by over half.", "The gradient at Pd is what is left of large parts that cancel. In our repeats of gradients over 0.3 × 10²¹ V/m² that passed our other checks, our DFT code's and VASP's sizes differed by over a quarter at 3 of 36 sites of Pd and 12 of 55 of Pt."], "caution": "Some of these results are doubtful; see the notes after them.", "structure": {"cell": {"a": 11.105, "b": 4.765, "c": 8.998, "beta": 107.33}, "sites": [["Ca", "2a", 0, 0, 0], ["Ca", "4i", 0.3743, 0, 0.3131], ["Pd", "4i", 0.3282, 0, 0.6537], ["Sn", "4i", 0.1008, 0, 0.4138], ["Sn", "4i", 0.2847, 0, 0.9252]], "relaxed_in": "r²SCAN", "starting_structure": "a calculated one from the Alexandria database"}, "values": {"sites": {"Ca1": {"Vzz_1e21_V_per_m2": 1.25, "asymmetry": 0.83, "Vzz_axis": "towards a neighbouring Sn", "isotope": "43Ca", "quadrupole_coupling_size_MHz": 1.23, "highest_NQR_line_MHz": 0.244}, "Ca2": {"Vzz_1e21_V_per_m2": -0.65, "asymmetry": 0.34, "Vzz_axis": "towards a neighbouring Sn", "isotope": "43Ca", "quadrupole_coupling_size_MHz": 0.644, "highest_NQR_line_MHz": 0.136}, "Pd": {"Vzz_1e21_V_per_m2": 4.61, "asymmetry": 0.0, "isotope": "105Pd", "quadrupole_coupling_size_MHz": 73.5, "highest_NQR_line_MHz": 22.0}, "Sn1": {"Vzz_1e21_V_per_m2": -16.8, "asymmetry": 0.22}, "Sn2": {"Vzz_1e21_V_per_m2": 11.9, "asymmetry": 0.96}}}, "ground_state": {"method": "r²SCAN", "program": "our DFT code", "energy_above_hull_meV_per_atom": 25, "magnetic_order": "none"}, "notes_on_the_results": {"notes": ["At Pd, Sn1 and Sn2, a coarser mesh of k-points may change the gradient by up to a quarter, or by 0.04 × 10²¹ V/m² where it is small.", "Where the asymmetry is near 1, Vzz's sign and axis say little."]}, "run_times": {"this_property": ["Our DFT code, r²SCAN single point with electric field gradients, 2 runs (9 atoms): 23 s (972 k-points) and 24 s (1,920 k-points) on 16 vCPUs (AMD EPYC)."]}}